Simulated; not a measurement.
{"formula": "CoRhGa2", "space_group": "Fm-3m", "property": "optical response and colour of a metal", "method": {"name": "r²SCAN", "program": "dft", "known_error": "In our tests on 21 metals, its reflectance near 633 nm missed the measured one by 4 percentage points in the median, but by 19 to 28 in copper, TiN and AuAl₂, and in an earlier test by 38 in VN."}, "notes": ["The spectrum is that of independent particles, without local fields or spin–orbit coupling. The free electrons' damping isn't calculated, but taken as 0.1 eV. The transitions between bands are smeared by 0.1 eV, and their lifetimes, which would smooth peaks and dips, are left out.", "A reflectance is a flat surface's at normal incidence, and the colour is that of its mirror reflection in daylight. They and ε are means over polarisations. The film is free-standing and has that mean ε, and the sunlight is AM1.5G. The sphere is far smaller than the wavelength, and a value for a range is a mean over photon energy.", "These are the figures of the magnetic order that is given, and can change much with that order. The plasma energy and colour can be far off if the moments are false. Its magnetic order, with its orbitals, has less symmetry than the structure, and so adds to any difference between polarisations. Domains, or warmth, would average that part out.", "The lowest plasmon is taken as the first energy at which ε₁ rises through zero with an ε₂ under 2, or under 5 if that zero is sharp. The strongest peak of energy loss can lie far higher. Over 8 eV ε₁ often grazes zero, so the plasmon can be many eV wide, and another zero could have counted. Its energy hasn't been tested against measurement.", "The remaining notes are on the crystal's structure and ground state.", "r²SCAN puts the magnetic metals Cr, Fe and Co too low in energy beside many of their compounds, so one that has been made can seem unstable, most of all where that element is among its competing phases.", "r²SCAN can give a metal moments that are too large, or that the real one lacks, and can choose the wrong order."], "caution": "The crystal's structure or ground state is in some doubt; see the notes after the results.", "values": {"unscreened_plasma_energy_of_free_electrons_eV": 4.88, "polarisation_of_plasmon_and_onset": "in the direction in which the crystal conducts best", "lowest_plasmon_eV": 19.61, "interband_onset_eV": null, "reflectance_percent": {"450 nm": 47, "550 nm": 52, "633 nm": 58, "650 nm": 59}, "permittivity_at_633_nm": {"ε1": -4.5, "ε2": 20}, "interband_ε2": {"0.5 eV": 16, "0.75 eV": 11, "1 eV": 16, "1.25 eV": 20, "1.5 eV": 24, "2 eV": 18, "3 eV": 10, "5 eV": 7.1}, "plasmonic_quality_−ε1/ε2_at_633_nm": 0.23, "colour_CIELAB": {"L*": 77, "a*": 1, "b*": 6, "C*": 6}, "sunlight_absorbed_by_an_opaque_piece_percent": 45, "daylight_through_a_10_nm_film_percent": 27, "width_of_hyperbolic_range_eV": null, "absorption_of_a_small_sphere_in_water_um2_per_um3": {"400 to 700 nm": 19, "700 to 1350 nm": 5.5}, "mean_interband_ε2_from_800_to_2500_nm": 17}, "structure": {"cell": {"a": 5.894}, "sites": [["Co", "4a", 0, 0, 0], ["Rh", "4b", 0.5, 0.5, 0.5], ["Ga", "8c", 0.25, 0.25, 0.25]], "relaxed_in": "r²SCAN", "starting_structure": "a calculated one from the Alexandria database"}, "ground_state": {"method": "r²SCAN", "program": "dft", "energy_above_hull_meV_per_atom": 12, "magnetic_order": "antiferromagnetic"}, "notes_on_the_results": {"notes": ["The free electrons' plasma energy is 4.88 eV (5.1 at 31° from b, 5.1 at 31° from a and 4.4 along c). The plasmon is given for light polarised in the direction in which the crystal conducts best. That polarisation's ε₁ first rises through zero at 1.08 eV, but with an ε₂ of 19 that is too damped to count as a plasmon. The lowest zero that is sharp, or has little loss, is the plasmon at 19.61 eV.", "Up to 8 eV, the mean ε₂ of the transitions between bands has local peaks of 29 at 1.7 eV, 11 at 5.9 eV and 13 at 7.1 eV. For light polarised in the direction in which the crystal conducts best, the ε₂ of the transitions between bands is already over 1 at 0.3 eV, the lowest energy that is looked at, so no onset is given. A clear window, in which it stays under 1 just above the plasmon, is looked for only where the plasmon lies under 5 eV.", "At 633 nm, depending on the polarisation, the reflectance runs from 55 to 64%, a contrast of 9 points.", "Between 0.5 and 5 eV, a small sphere of it in water absorbs with its most prominent peak at 3.76 eV, where its cross-section for each volume is 38 μm² per μm³ and ε is 0.99 + 7.3i for the polarisation that absorbs most. The sphere's plasmon needs ε₁ near −3.5 and a small ε₂.", "From 2.55 eV to 3.18 eV, ε₁ is negative for one polarisation and positive for another, and that is the widest of several such stretches. But to count as hyperbolic it has to be larger in size than ε₂ in both, and no such range is 0.05 eV wide. Within that stretch it comes nearest at 2.78 eV, where ε is −3.6 + 11i along c and 0.83 + 12i along a.", "The order of its spins splits polarisations that the structure makes alike, so its contrast between polarisations and any hyperbolic range may owe something to that order, and aren't given as values.", "The remaining notes are on the crystal's structure and ground state.", "Another structure of this formula, one from Alexandria in space group P4/mmm, lies 5 meV per atom below the crystal."]}, "run_times": {"this_property": ["r²SCAN single point with independent-particle optics (8 atoms, 864 k-points, 115 bands, k·p interpolation between the k-points, spin-polarised): 3.9 min on 4 vCPUs (Intel Xeon)."]}}